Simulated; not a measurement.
{"title": "A matched pair for the selective deposition of Ru: Ru(acac)₂(CO)₂, with Hacac as the inhibitor, on TiN(100) and on SiO₂", "precursor": "Ru(acac)₂(CO)₂ [bis(acetylacetonato)dicarbonylruthenium]", "inhibitor": "Hacac [acetylacetone (enol)]", "co-reactant": "H₂ [hydrogen]", "series": ["Selective deposition: each precursor, after Hacac [acetylacetone (enol)], on two surfaces. The first is bare TiN(100), and the second is amorphous SiO₂ with 4.1 OH per nm²", "Selective deposition: Ru(acac)₂(CO)₂ [bis(acetylacetonato)dicarbonylruthenium], after each inhibitor, on two surfaces. The first is bare TiN(100), and the second is amorphous SiO₂ with 4.1 OH per nm²"], "method": "Plane-wave PAW DFT, on periodic slabs. Learned potentials quenched any glass and proposed the poses and paths, and r²SCAN+rVV10 refined the lowest, so it gives the structures, bond lengths and charges. The other functionals' energies are single points on those structures, with hybrids only where the slab has a gap. A lower pose or path may exist, and only a few sorts of first reaction were searched. On a layer those were up to three sorts at what is left of the surface, and one attack on the inhibitor.", "known_errors": "Such calculations failed our test of whether they predict a measured selectivity. A kinetic rule, which we fixed beforehand, turned their energies into a call of growth on one surface, on the other, or with no selectivity. It was right for 22 of 50 published cases (44%), where always saying “no selectivity” is right for 25. Of the 25 selective cases it got 6 and had 3 backwards, and it called 9 of the other 25 selective. Where all the functionals agreed it was right for 19 of 38. On 24 further cases it got 11, as does that same guess. This tests the slabs, the energies and that rule together, and says nothing of any one energy's accuracy. The simpler comparisons of rates that are given here weren't tested themselves, and neither they nor the methods' agreement should be read as a forecast of whether or where a film grows. Each surface is one small, ideal patch, which is taken to stay as it is. A rate is that of the most reactive site that was found, however scarce, so a face with few such sites can seem as reactive as one with many. Steps, grain boundaries, dirt, later reactions, the precursor's decomposition in the gas and the growth of nuclei are left out, so a ratio of first steps' rates isn't a film's selectivity. This method's transition states missed our check against measurements: r²SCAN+rVV10 put 18 of 19, mostly of small molecules on silicon and metals, lower against the gas than experiments do, and was off by 0.38 eV on average (76% of their mean size, or 3.7 decades in a rate at 250 °C), and rev-vdW-DF2 by 0.30 eV (59%). A second check judged r²SCAN+rVV10's mean errors by pass marks that we fixed beforehand. Its measurements are mostly of small molecules, and its desorptions mostly of weakly bound ones, near 200 K. The 55 free-energy barriers to desorption from metals were 22% off, mostly too high, which passes, but is no better than guessing one value for all (rev-vdW-DF2 was 30% off, mostly too low, and misses). Without Au and Ag r²SCAN+rVV10's error is 32%, which would miss. The 31 on bare oxides and graphite were 18% off, which passes (rev-vdW-DF2 was 29% off, and misses). The 20 prefactors of desorption were 1.5 decades off, mostly too high, which only just passes, but is no better than guessing one value for all. The 16 free-energy barriers to a first reaction on metals were 26% off, mostly too low, which misses (rev-vdW-DF2 was 26% off, mostly too low, and misses). The 14 free-energy barriers to a layer's decomposition on metals were 51% off, mostly too high, which misses, and is no better than guessing one value for all (rev-vdW-DF2 was 50% off, and misses). The worst was four times too high, in a perfect layer that left its fragments no free site, and 3 more layers gave no value. The 10 chances that a precursor reacts at a collision were 4.2 decades off, too high in 8, which misses, and is no better than guessing one value for all (rev-vdW-DF2 was 4.0 decades off, too high in 8, and misses). About half of those references are our estimates from the dose that saturates a face, whereas the calculation is for its best site. The 12 chances that H₂ or CH₄ reacts at a collision with a metal were 1.6 decades off, too high in 12, which passes (rev-vdW-DF2 was 1.0 decades off, too high in 10, and passes). The 43 full layers' densities were 27% off, which misses. On metals the outcome was right for 42 of 43 molecules that react on heating, and 18 of 27 that leave whole, which misses. Another 5 of its slowest cases hadn't ended. No rate was checked for a precursor of Mo, Ru or Hf, on a native oxide, or for any precursor on a layer. The SiO₂ slab isn't in its lowest form. The values here count from the slab as it was prepared, unless they say otherwise.", "definitions": "Energies are electronic ones, in eV, with no zero-point term. A binding energy, a top and a reaction energy count from the surface and the molecule apart, and are negative where they lie lower. A reaction's top is its highest saddle, or what stands in for one, and its products may lie higher still. Its barrier is that top above the whole molecule's bound state, as it's given. No barrier was searched between that state and the gas or a path's start, so the desorption barrier is taken as the binding's size. A reaction's values are those of the site where its path was followed, and its product may lie lower at another. A table of the fastest reaction's rates takes each method's own fastest at each temperature. But on a layer each reaction's way in from the gas was followed too, and gives the top where it's the harder step. A layer's loss counts from the intact layer, with any co-reactant apart. It's that of one of the better-held molecules, so a weaker one may go sooner, and the last ones later. A method that has no value for it is given r²SCAN+rVV10's in the fates. Those and the uptakes are a freshly dosed layer's, before any co-reactant. A star marks what is bound to the surface, and ·H a molecule or ligand that has taken up a hydrogen.", "rates": {"about": "Rates are by transition-state theory, from each named method's energies on r²SCAN+rVV10's structures, with a value for each temperature. The spread is the range of the methods' logarithms. rev-vdW-DF2 and optB88-vdW are close kin, so their agreement shows little. Gases are ideal, with their translation, rigid rotation, symmetry number and spin. Calculated vibrations are r²SCAN+rVV10's harmonic ones, of the whole molecule and of the surface's light atoms that it engages. A small imaginary one counts as real, and any under 50 cm⁻¹ is raised to that. Estimated vibrations come from a rule of ours, which turns a gas's rigid motions into soft vibrations and is fitted to calculated ones, so their prefactors are only typical ones. On 919 calculated states, most of them outside that fit, it misses the free energy's thermal part by 12% on average (about 13-fold in a rate at 280 °C), and by far more with bulky ligands, so it's shifted to match a like calculated state where there is one. For a bulky precursor that is bonded or reacting on an insulator's layer, that shift instead comes from fits of ours to how tightly its structure is held, made on about 4,000 calculated states. With each face left out in turn, they miss those states' thermal part by 5% on average (about threefold in a rate at 250 °C). They're less sure in the most crowded states, and at a top that is no saddle. On a conductor's layer the same fits are used, and are less sure, since they were made on insulators. They're corrected there by half of their mean miss on the clean face, for that precursor or else for others. Every site is taken to cover 0.2 nm², to match the calculated one, to ignore its neighbours and to trap each molecule that strikes it while it's empty. Desorption follows from that by detailed balance. “At once” marks a constant over kT/h, about 10¹³ s⁻¹, where this theory fails and no spread is given. A reaction's rate is how fast an unreacted site is converted for good, if that were its only reaction. A product can fall back until its by-product leaves, or until a further step uses it up, which is assumed to take a second. Only the time that a site spends unreacted is counted, so a rate can exceed that step's. A layer's group that leaves as a molecule counts as lost only once it's in the gas. An H atom that splits off an arriving molecule on a metal is assumed not to return. The rate includes the wait for a molecule, so it can't exceed the collisions, and methods that all reach that limit may still differ on the barrier. Tunnelling, other conformers and a weakly bound molecule's free gliding are left out, so the spread isn't the whole error. These are single steps on an ideal face, and not rates of growth.", "celsius": [150, 250, 350], "pressures_Pa": {"precursor": 10, "inhibitor": 100, "co-reactant": 100}}, "surfaces": {"TiN(100)": {"is": "bare TiN(100)", "work_function_eV": {"r²SCAN+rVV10": 2.78}}, "SiO₂": {"is": "amorphous SiO₂ with 4.1 OH per nm²", "note": "This is one patch of 1.5 nm² of one glass, whose sites differ from each other and from other patches'. It has strained small rings, and hollows about 5 Å deep.", "slab's_band_edges_from_the_vacuum_eV": {"r²SCAN+rVV10": {"highest_filled": -8.15, "lowest_empty": -1.93}, "HSE06-D3(BJ)": {"highest_filled": -9.09, "lowest_empty": -1.75}}}}, "precursor_on_the_clean_surfaces": {"SiO₂": {"doubts": ["Some of these results are doubtful; see the notes after them."], "whole_molecule": {"held_by": "2 hydrogen bonds between its O and the face's H", "shortest_distances_Å": {"its O to the face's H": 1.76}, "bader_charge_of_the_bound_molecule_e": 0.08, "binding_energy_eV": {"r²SCAN+rVV10": -1.33, "rev-vdW-DF2": -1.21, "optB88-vdW": -1.55, "HSE06-D3(BJ)": -1.38, "ωB97M-V": -1.39, "spread": "0.34 eV (26%)"}, "vibrations": "calculated", "desorption": {"log10_prefactor_per_second_at_250_C": 20.5, "log10_rate_constant_per_second": {"r²SCAN+rVV10": [5.7, 8.6, 10.5], "rev-vdW-DF2": [7.1, 9.7, 11.4], "optB88-vdW": [3.1, 6.4, 8.7], "HSE06-D3(BJ)": [8.1, 10.0], "ωB97M-V": [5.0, 8.0, 10.0]}}}, "fastest_reaction_by_r²SCAN+rVV10_at_250_C": {"equation": "O–H* + Ru(acac)₂(CO)₂ → O–Ru(acac)(CO)₂* + Hacac", "doubts": ["Its top is the highest structure on the lowest way through all that DFT's search calculated, and may be no true saddle.", "Its rate, and any one energy for its whole equation, let the by-product leave as the product takes its settled form, which has more bonds to the face. No barrier to that was searched for, so the rate is an upper limit.", "Some of these results are doubtful; see the notes after them."], "sort": "exchange of its acac with the face's O–H", "lengths_at_its_top_Å": {"O–H, parting": 1.04, "H–O, forming": 1.41, "Ru–O, forming": 2.68}, "reaction_energy_with_the_by_product_in_the_gas_eV": {"r²SCAN+rVV10": 0.19, "rev-vdW-DF2": 0.26, "optB88-vdW": 0.15, "HSE06-D3(BJ)": 0.15, "ωB97M-V": 0.14, "spread": "0.12 eV (63%)"}, "vibrations": "calculated", "log10_prefactor_per_second_at_250_C": 12.5, "notes_on_the_results": {"doubts": ["An approximate top stands in for its transition state, so its rate is rough.", "On its path the molecule comes near its periodic image, so the values include that contact."]}}, "other_reactions": [{"equation": "Ru(acac)₂(CO)₂ → Ru(acac)₂(CO)* + CO", "r²SCAN+rVV10": {"reaction_energy_with_the_by_product_in_the_gas_eV": 0.46}}], "notes_on_the_results": {"doubts": ["D3's coefficients for Ru switch near these structures, by a step of about 0.09 eV for each such atom, so HSE06-D3(BJ)'s values are less sure."]}}}, "inhibitor_on_the_clean_surfaces": {"TiN(100)": {"cell": "1.16 nm², 104 atoms before the gas, 3×3 k-points and 540 eV", "whole_molecule": {"held_by": "2 bonds between its O and the face's Ti and 1 bond between its C and the face's Ti", "shortest_distances_Å": {"its O to the face's Ti": 1.99, "its C to the face's Ti": 2.27}, "its_most_stretched_bond": "C–O, by 14%", "bader_charge_of_the_bound_molecule_e": -1.17, "binding_energy_eV": {"r²SCAN+rVV10": -2.19, "rev-vdW-DF2": -1.7, "optB88-vdW": -1.95, "spread": "0.49 eV (22%)"}, "vibrations": "calculated", "desorption": {"log10_prefactor_per_second_at_250_C": 19.9, "log10_rate_constant_per_second": {"r²SCAN+rVV10": [-0.6, 2.7], "rev-vdW-DF2": [0.3, 4.1, 6.6], "optB88-vdW": [-2.6, 1.8, 4.7]}}}, "fastest_reaction_by_r²SCAN+rVV10_at_250_C": {"equation": "Hacac → acac* + H*, by O–H scission, with the H going to the face's N", "doubts": ["Some of these results are doubtful; see the notes after them."], "sort": "scission of its O–H bond at the face's N", "lengths_at_its_top_Å": {"O–H, parting": 1.14, "H–N, forming": 1.37}, "bader_charge_of_the_gas's_atoms_at_its_end_e": -0.5, "vibrations": "calculated", "log10_prefactor_per_second_at_250_C": 14.4, "notes_on_the_results": {"doubts": ["By r²SCAN+rVV10 at 250 °C its H could return within a second, so its rate holds only if that H is carried off."]}}, "other_reactions": [{"equation": "Hacac → C₅H₇O₂* + H*, by C–H scission, with the H going to the face's N", "notes_on_the_results": {"doubts": ["At 250 °C its product mostly falls back."]}}]}, "SiO₂": {"whole_molecule": {"held_by": "1 hydrogen bond between its O and the face's H", "shortest_distances_Å": {"its O to the face's H": 1.67}, "bader_charge_of_the_bound_molecule_e": 0.05, "binding_energy_eV": {"r²SCAN+rVV10": -1.15, "rev-vdW-DF2": -1.07, "optB88-vdW": -1.32, "HSE06-D3(BJ)": -1.18, "ωB97M-V": -1.15, "spread": "0.25 eV (22%)"}, "vibrations": "calculated", "desorption": {"log10_prefactor_per_second_at_250_C": 18.1, "log10_rate_constant_per_second": {"r²SCAN+rVV10": [5.5, 7.9, 9.5], "rev-vdW-DF2": [6.5, 8.7, 10.2], "optB88-vdW": [3.5, 6.3, 8.2], "HSE06-D3(BJ)": [7.6, 9.3], "ωB97M-V": [5.5, 7.9, 9.6]}}}, "fastest_reaction_by_r²SCAN+rVV10_at_250_C": {"equation": "OH* + Hacac → acac* + H₂O", "doubts": ["Some of these results are doubtful; see the notes after them."], "sort": "condensation of its O–H with the face's O–H group", "lengths_at_its_top_Å": {"O–H, parting": 1.37, "Si–O, parting": 1.82, "H–O, forming": 1.07, "Si–O, forming": 1.77}, "desorption_barrier_of_the_by_product_eV": {"r²SCAN+rVV10": 0.53, "rev-vdW-DF2": 0.36, "optB88-vdW": 0.45, "HSE06-D3(BJ)": 0.33, "ωB97M-V": 0.49, "spread": "0.20 eV (38%)"}, "vibrations": "calculated", "log10_prefactor_per_second_at_250_C": 11.8, "notes_on_the_results": {"doubts": ["A stretch of its way has no located saddle, and a higher one may lie there."]}}, "other_reactions": [{"equation": "Hacac → acac* + H*, by O–H scission, opening one of the face's Si–O bonds", "notes_on_the_results": {"doubts": ["At 250 °C its product mostly falls back."]}}]}}, "inhibitor_layers": {"TiN(100)": {"form": "a layer of C₅H₇O₂ from Hacac, held by O–Ti bonds (Hacac → C₅H₇O₂* + ½ H₂)", "doubts": ["Some of these results are doubtful; see the notes after them."], "molecules_in_the_cell": 6, "molecules_per_nm2": 3.4, "height_Å": 5.0, "bonds_to_the_face": {"O–Ti": {"for_each_molecule": 2.0, "mean_Å": 1.98}}, "share_of_the_face_hidden_from_above": 0.95, "widest_opening_from_above_Å": 0.7, "widest_opening_with_one_missing_Å": 2.2, "energy_of_adding_the_first_eV": {"r²SCAN+rVV10": -2.22, "rev-vdW-DF2": -1.87, "optB88-vdW": -2.12, "spread": "0.35 eV (16%)"}, "loss_by_H₂": {"equation": "C₅H₇O₂* + H₂ → Hacac + H*", "note": "In r²SCAN+rVV10 its top is crossed far faster than this, and the rate is set by the escape of what leaves.", "reaction_energy_with_the_by_product_adsorbed_eV": {"r²SCAN+rVV10": 0.97, "rev-vdW-DF2": 1.17, "optB88-vdW": 1.17, "spread": "0.20 eV (21%)"}, "reaction_energy_with_the_by_product_in_the_gas_eV": {"r²SCAN+rVV10": 2.23, "rev-vdW-DF2": 1.91}, "vibrations": "calculated", "log10_rate_per_molecule_per_second": {"r²SCAN+rVV10": [-16.7, -11.6, -8.1], "rev-vdW-DF2": [-12.9, -9.2, -7.2], "optB88-vdW": [-16.9, -11.8, -8.3], "spread": [4.0, 2.6, 1.1]}}, "notes_on_the_results": {"doubts": ["The program warned of the cell with 3 molecules (density in vacuum).", "The program warned of the cell with 4 molecules (density in vacuum).", "The program warned of the cell with 5 molecules (density in vacuum).", "The program warned of the cell with 7 molecules (density in vacuum).", "The program warned of the layer with a hole (density in vacuum)."]}}, "SiO₂": {"doubts": ["Some of these results are doubtful; see the notes after them."], "molecules_in_the_cell": 1, "molecules_per_nm2": 0.7, "height_Å": 4.3, "bonds_to_the_face": {"O–Si": {"for_each_molecule": 2.0, "mean_Å": 1.82}}, "hydrogen_bonds": {"the face's O–H to its O": {"for_each_molecule": 1.0, "mean_Å": 1.97}}, "share_of_the_face_hidden_from_above": 0.24, "widest_opening_from_above_Å": 8.0, "face's_protons_left_in_the_cell": {"O–H": 7}, "energy_of_adding_the_first_eV": {"r²SCAN+rVV10": -1.19, "rev-vdW-DF2": -1.0, "optB88-vdW": -1.19, "HSE06-D3(BJ)": -1.16, "ωB97M-V": -1.25, "spread": "0.25 eV (21%)"}, "notes_on_the_results": {"doubts": ["By r²SCAN+rVV10 this form wouldn't be taken up in 100 s at 100 Pa and then stay for a second, between 100 and 300 °C, so the layer may not form.", "The layer that we call full hides 24% of the face, not counting the face's own groups, and has an opening 8.0 Å wide. One more molecule can be added, and only our criterion on its energy stops the layer there."]}}}, "precursor_on_a_full_layer": {"TiN(100)": {"cell": "1.78 nm², with 244 atoms in the slab and its layer, 2×2 k-points and a cutoff of 540 eV", "not_searched": ["The clean face's reaction Ru(acac)₂(CO)₂ → Ru(acac)(CO)₂* + acac* wasn't searched here."], "whole_molecule": {"held_by": "no bond or hydrogen bond, going by distances", "shortest_distances_Å": {"its O to an inhibitor's H": 2.47}, "height_of_its_Ru_above_the_undisturbed_layer's_highest_heavy_atom_Å": 4.1, "bader_charge_of_the_bound_molecule_e": -0.02, "binding_energy_eV": {"r²SCAN+rVV10": -0.72, "rev-vdW-DF2": -0.6, "optB88-vdW": -0.9, "spread": "0.30 eV (42%)"}, "vibrations": "estimated", "desorption": {"log10_prefactor_per_second_at_250_C": 18.7, "log10_rate_constant_per_second": {"r²SCAN+rVV10": [11.4, 12.8, "at once"], "rev-vdW-DF2": [12.9, "at once", "at once"], "optB88-vdW": [9.3, 11.1, 12.3], "spread": [3.6, null, null]}}}}, "SiO₂": "It wasn't calculated, since this layer isn't shown to stay at any of these temperatures, by any of the methods."}, "precursor_on_a_layer_with_one_molecule_missing": {"TiN(100)": {"cell": "1.78 nm², with 230 atoms in the slab and its layer, 2×2 k-points and a cutoff of 540 eV", "not_searched": ["The clean face's reaction Ru(acac)₂(CO)₂ → Ru(acac)(CO)₂* + acac* wasn't searched here."], "whole_molecule": {"held_by": "no bond or hydrogen bond, going by distances", "shortest_distances_Å": {"its C to an inhibitor's H": 2.41}, "height_of_its_Ru_above_the_undisturbed_layer's_highest_heavy_atom_Å": 2.1, "bader_charge_of_the_bound_molecule_e": -0.05, "binding_energy_eV": {"r²SCAN+rVV10": -0.73, "rev-vdW-DF2": -0.52, "optB88-vdW": -0.92, "spread": "0.40 eV (55%)"}, "vibrations": "estimated", "desorption": {"log10_prefactor_per_second_at_250_C": 18.7, "log10_rate_constant_per_second": {"r²SCAN+rVV10": [11.3, 12.8, "at once"], "rev-vdW-DF2": ["at once", "at once", "at once"], "optB88-vdW": [9.0, 10.9, 12.1]}}}, "other_reactions": [{"equation": "Ru(acac)₂(CO)₂ → C₁₂H₁₃O₆Ru* + H*, by C–H scission, with the H going to the face's N", "r²SCAN+rVV10": {"reaction_energy_eV": 0.97}, "notes_on_the_results": {"doubts": ["At 250 °C its product mostly falls back."]}}]}, "SiO₂": "It wasn't calculated, since this layer isn't shown to stay at any of these temperatures, by any of the methods."}, "comparison": {"about": "These are calculated steps on ideal slabs, and no forecast of whether or where a film grows, even where the methods agree. A rule that we built on such steps called 22 of 50 published cases of selective deposition rightly (44%), where always saying “no selectivity” gets 25. What follows comes from the same states as the rates above. The precursor's uptake is how often an empty site gains it for at least a second. Where the bound molecule stays that long, every collision is assumed to count, less any that a calculated saddle before that state turns back. Otherwise it's the collisions times the chance of its likeliest reaction that leaves its central atom there. It has a range where a product can fall back or carry that atom off, or where the whole molecule, if it ignored its neighbours, would fill most sites but leaves within a second, as the further step that uses that state up takes a second or no time. Where r²SCAN+rVV10 has a by-product leave within that second, its calculated exit is the further step, and gives no range. By our own criterion the inhibitor stays where a lone molecule takes the layer's form within 100 s at 100 Pa, and then can't return to the gas within a second. A form that loses an H to a metal, or an acidic one to a bare metallic nitride's N or a metal's adsorbed O (whose hop to the metal is assumed), stays instead unless it's over 0.2 eV uphill in free energy, with that H adsorbed or gone as H₂ at 0.1 Pa, and always where we lack the H's energy. The layer is then taken to be complete, unless heat removes one of its molecules, or takes one over the top of a scission on a metal (other than a β hydrogen's), within a second, which may only thin it, and the precursor then has no rate. Nor has it where a form that wouldn't last crosses such a top, or loses one of two fragments other than H, sooner than it returns to the gas. Otherwise, where no form stays the surface is taken to be clean, though a few molecules may still break there, and where only another form does, whose layer wasn't calculated, the precursor has no rate. A layer is full by our own cut-off on what a further molecule gains, and a missing molecule's site is as it was before the inhibitor came. Further bonds, cross-links and reactions of a molecule's leftover ligands are left out, and only a few sorts of loss were searched. A form that has given off a by-product is assumed not to return, though on a hydroxylated oxide it might, by taking a neighbouring OH's proton.", "the_inhibitor's_fate": {"TiN(100)": {"note": "These leave out its decomposition, which has no calculated rate.", "r²SCAN+rVV10": ["stays unless it decomposes", "stays unless it decomposes", "stays unless it decomposes"], "rev-vdW-DF2": ["stays unless it decomposes", "stays unless it decomposes", "stays unless it decomposes"], "optB88-vdW": ["stays unless it decomposes", "stays unless it decomposes", "stays unless it decomposes"]}, "SiO₂": {"r²SCAN+rVV10": ["reacts too slowly to stay", "doesn't stay", "doesn't stay"], "rev-vdW-DF2": ["reacts too slowly to stay", "doesn't stay", "doesn't stay"], "optB88-vdW": ["reacts too slowly to stay", "doesn't stay", "doesn't stay"], "HSE06-D3(BJ)": ["reacts too slowly to stay", "doesn't stay", "doesn't stay"], "ωB97M-V": ["reacts too slowly to stay", "reacts too slowly to stay", "doesn't stay"]}}, "log10_of_the_precursor's_uptake_on_TiN(100)_over_that_on_SiO₂": {"without the inhibitor": {"r²SCAN+rVV10": [5.9, 6.3, 6.6], "rev-vdW-DF2": [6.8, 7.0, 7.2], "optB88-vdW": ["0.0 to 3.0", 3.4, 4.1], "spread": [6.8, 3.6, 3.1]}}, "at_250_C": {"the inhibitor": "By r²SCAN+rVV10, on TiN(100) the inhibitor stays unless it decomposes, and on SiO₂ it doesn't stay. On TiN(100) the layer's form lasts only if the H that it loses is carried off. On TiN(100) no rate is given for the layer's loss by heat. On SiO₂ the inhibitor would react in about 10^3.6 s, so a longer dose or a slightly lower barrier would leave some of it.", "without the inhibitor": "By r²SCAN+rVV10, on TiN(100) the precursor binds by 3.7 eV and stays, and is assumed to be taken up at every collision, which is an upper limit, as any barrier on its way in is left out. On TiN(100) its bound state already has a bond far longer than in the gas, and so is partly reacted. On SiO₂ the precursor is taken up by reacting (O–H* + Ru(acac)₂(CO)₂ → O–Ru(acac)(CO)₂* + Hacac), at very roughly 10^-2 s⁻¹. On SiO₂ the top is approximate, so the rate is rough. On SiO₂ part of that reaction's way has no calculated top, so the rate may be too high. Its calculated uptake is at least tenfold faster on TiN(100) by all 3 methods. It's over 1 s⁻¹ on both by optB88-vdW."}}, "run_times": {"about": "Measured hours of all the calculations that this pair draws on, most of which other records share. A card is a GPU.", "programs": ["dft", "dft", "PET-MAD-S 1.6.0", "dft-python", "simple-dftd3 1.7"], "r²SCAN+rVV10": {"core_hours": 4226.44, "card_hours": 0.21}, "rev-vdW-DF2": {"core_hours": 243.03}, "optB88-vdW": {"core_hours": 268.3}, "HSE06-D3(BJ)": {"core_hours": 26.69, "card_hours": 0.06}, "ωB97M-V": {"core_hours": 245.97, "card_hours": 0.12}, "searches, and other runs": {"core_hours": 1100.95, "card_hours": 0.3}}}